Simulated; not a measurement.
{"formula": "Sr5(PO4)3Cl", "space_group": "P6_3/m", "property": "surface energy and band edges", "of": {"face": "(1 0 -1 1)", "terminations": ["O, with SrCl (out of Sr2Cl) at 0.37 Å and O at 0.86 Å beneath it as cut", "O, with Sr (out of Sr2Cl) at 0.37 Å and O at 0.86 Å beneath it as cut"]}, "method": {"name": "r²SCAN on a slab", "program": "dft"}, "notes": ["The cut isn't flat, but goes round some atoms.", "The cut breaks 14.4 Sr–O (2.52 to 2.89 Å) and 4.5 Sr–Cl (3.09 Å) bonds per nm², for the two new faces together.", "The slab's two sides differ, so its energy and stress are their means, and any pair of numbers is in the order of the terminations.", "The slab is bare and stoichiometric. A learned potential (PET-OMat) chose its cut.", "The remaining notes are on the crystal's structure and ground state.", "The gap in r²SCAN is typically 20 to 30% too narrow, by our tests."], "caution": "Some of these results are doubtful; see the notes after them.", "values": {"mean_surface_energy_J_per_m2": null, "ionisation_energy_eV": null, "electron_affinity_eV": null}, "structure": {"cell": {"a": 9.898, "c": 7.191}, "sites": [["Sr", "4f", "1/3", "2/3", 0.0012], ["Sr", "6h", 0.008, 0.2572, 0.25], ["P", "6h", 0.4073, 0.3721, 0.25], ["O", "6h", 0.1435, 0.6622, 0.25], ["O", "6h", 0.533, 0.1209, 0.25], ["O", "12i", 0.0894, 0.3561, 0.5763], ["Cl", "2b", 0, 0, 0]], "relaxed_in": "r²SCAN", "starting_structure": "a measured one from the Crystallography Open Database", "slab": {"atoms": 126, "thickness_A": 16.5, "surface_cell": {"a": 9.9, "b": 12.23, "gamma": 66.1}}}, "ground_state": {"method": "r²SCAN", "program": "dft", "energy_above_hull_meV_per_atom": 0, "magnetic_order": "none"}, "notes_on_the_results": {"notes": ["As cut, the slab has an electric field inside, from a polar cut or from charge that passes between its sides, and it wasn't relaxed. Another termination of this face needn't have one. Such a field tilts a slab's levels, and makes its energy depend on its thickness. So its figures are unreliable, and none is given as a value."], "on_the_method": {"known_error": "None applies, since it gives no value."}}, "run_times": {"this_property": ["The learned potential PET-OMat, first guess at the structure, which DFT may not use (42 atoms): 8 s on 4 vCPUs (Intel Xeon).", "The learned potential PET-OMat, screening and relaxations of candidate slabs, 7 runs: from 11 s (at most 128 atoms) to 18 min (at most 200 atoms, 6 faces) on 16 vCPUs, summing to 49 min.", "r²SCAN relaxation in a fixed cell, 6 runs (cell with vacuum): from 57 s (84 atoms, 6 k-points, 6 steps) to 3.5 min (210 atoms, 3 k-points, 7 steps) on 16 vCPUs, summing to 13 min.", "r²SCAN single point, 18 runs: from 16 s (84 atoms, 4 k-points, cell with vacuum) to 12 min (210 atoms, 32 k-points, cell with vacuum) on 16 vCPUs, summing to 45 min.", "r²SCAN single point, 4 runs (42 atoms): from 18 s (3×3×3 k-mesh) to 39 s (30 k-points) on 4 vCPUs (AMD EPYC), summing to 1.8 min.", "r²SCAN single point with band energies, 3 runs (cell with vacuum): from 2.0 min (126 atoms, 9 k-points, bands at 14 k-points) to 8.4 min (210 atoms, 6 k-points, bands at 17 k-points) on 16 vCPUs, summing to 18 min.", "r²SCAN single point with band energies, 2 runs (42 atoms, bands at 1 k-point): 13 s (12 k-points) and 18 s (3×3×3 k-mesh) on 4 vCPUs (AMD EPYC).", "HSE06 single point, 2 runs: 26 s (42 atoms, 12 k-points) and 2.0 min (84 atoms, 4 k-points, cell with vacuum) on 16 vCPUs (Intel Xeon).", "Together these used 34 vCPU-hours.", "These runs were for 5 cuts of its faces together."]}}